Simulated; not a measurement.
{"formula": "Hf2Zn3Ga3", "space_group": "Pmmm", "property": "optical response and colour of a metal", "method": {"name": "r²SCAN", "program": "dft", "known_error": "In our tests on 21 metals, its reflectance near 633 nm missed the measured one by 4 percentage points in the median, but by 19 to 28 in copper, TiN and AuAl₂, and in an earlier test by 38 in VN."}, "notes": ["The spectrum is that of independent particles, without local fields or spin–orbit coupling. The free electrons' damping isn't calculated, but taken as 0.1 eV. The transitions between bands are smeared by 0.1 eV, and their lifetimes, which would smooth peaks and dips, are left out.", "A reflectance is a flat surface's at normal incidence, and the colour is that of its mirror reflection in daylight. They and ε are means over polarisations. The film is free-standing and has that mean ε, and the sunlight is AM1.5G. The sphere is far smaller than the wavelength, and a value for a range is a mean over photon energy.", "The lowest plasmon is taken as the first energy at which ε₁ rises through zero with an ε₂ under 2, or under 5 if that zero is sharp. The strongest peak of energy loss can lie far higher. Over 8 eV ε₁ often grazes zero, so the plasmon can be many eV wide, and another zero could have counted. Its energy hasn't been tested against measurement."], "values": {"unscreened_plasma_energy_of_free_electrons_eV": 5.51, "least_unscreened_plasma_energy_over_polarisations_eV": 5.08, "polarisation_of_plasmon_and_onset": "along b", "lowest_plasmon_eV": 15.86, "interband_onset_eV": null, "reflectance_percent": {"450 nm": 57, "550 nm": 56, "633 nm": 51, "650 nm": 50}, "permittivity_at_633_nm": {"ε1": 16, "ε2": 22}, "interband_ε2": {"0.5 eV": 12, "0.75 eV": 12, "1 eV": 11, "1.25 eV": 11, "1.5 eV": 14, "2 eV": 23, "3 eV": 22, "5 eV": 12}, "colour_CIELAB": {"L*": 79, "a*": -2, "b*": -2, "C*": 3}, "sunlight_absorbed_by_an_opaque_piece_percent": 45, "daylight_through_a_10_nm_film_percent": 15, "width_of_hyperbolic_range_eV": 0.0, "absorption_of_a_small_sphere_in_water_um2_per_um3": {"400 to 700 nm": 9.2, "700 to 1350 nm": 6.7}, "mean_interband_ε2_from_800_to_2500_nm": 12}, "structure": {"cell": {"a": 3.965, "b": 4.005, "c": 8.085}, "sites": [["Hf", "2q", 0, 0, 0.2541], ["Zn", "1b", 0.5, 0, 0], ["Zn", "1e", 0, 0.5, 0], ["Zn", "1g", 0, 0.5, 0.5], ["Ga", "1d", 0.5, 0, 0.5], ["Ga", "2t", 0.5, 0.5, 0.2409]], "relaxed_in": "r²SCAN", "starting_structure": "a calculated one, made by putting other elements into a structure from the Materials Project or the Crystallography Open Database and relaxing it with the learned potential PET-OMat"}, "ground_state": {"method": "r²SCAN", "program": "dft", "energy_above_hull_meV_per_atom": 0, "magnetic_order": "none"}, "notes_on_the_results": {"notes": ["The free electrons' plasma energy is 5.51 eV (5.7 along a, 5.7 along b and 5.1 along c). The plasmon is given for light polarised along b, where the crystal conducts best. That polarisation's ε₁ first rises through zero at 1.16 eV, but with an ε₂ of 12 that is too damped to count as a plasmon. The lowest zero that is sharp, or has little loss, is the plasmon at 15.86 eV.", "Up to 8 eV, the mean ε₂ of the transitions between bands has a local peak of 28 at 2.3 eV. For light polarised along b, the ε₂ of the transitions between bands is already over 1 at 0.3 eV, the lowest energy that is looked at, so no onset is given. A clear window, in which it stays under 1 just above the plasmon, is looked for only where the plasmon lies under 5 eV.", "At 633 nm, depending on the polarisation, it reflects 52% along a, 51% along b and 49% along c, a contrast of 3 points.", "Between 0.5 and 5 eV, a small sphere of it in water absorbs with its most prominent peak at 1.12 eV, where its cross-section for each volume is 9.2 μm² per μm³ and ε is −1.9 + 11i for the polarisation that absorbs most. By 5 eV that cross-section has risen further, to 43. The sphere's plasmon needs ε₁ near −3.5 and a small ε₂.", "From 2.46 eV to 2.82 eV, ε₁ is negative for one polarisation and positive for another, and that is the widest of several such stretches. But to count as hyperbolic it has to be larger in size than ε₂ in both, and no such range is 0.05 eV wide. Within that stretch it comes nearest at 2.76 eV, where ε is −0.92 + 22i along a, 0.83 + 25i along b and 1.3 + 28i along c."]}, "run_times": {"this_property": ["r²SCAN single point with independent-particle optics (8 atoms, 448 k-points, 224-point k-mesh for the optics, 115 bands, k·p interpolation between the k-points): 88 s on 4 vCPUs (AMD EPYC)."]}}